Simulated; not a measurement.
{"formula": "K4Nb2S11", "space_group": "Pca2_1", "property": "the gap and the moments in HISS, a hybrid with two range separations", "method": {"name": "a middle-range hybrid, starting from the crystal as relaxed in r²SCAN+rVV10", "program": "dft", "run_in": "HISS", "in_general": "HISS has exact exchange only at middle range (Lucero et al., 2012). Spin–orbit coupling and zero-point motion are left out. Allowing for those, in our tests it usually beat HSE06 in main-group semiconductors above 1.5 eV (tetrahedral ones mostly within 0.3), copper and silver halides, and wide-gap ionic crystals, though there it stays too narrow. Narrower gaps were too wide, and transition-metal oxides' by up to 3 eV. The DFT code gives the levels and the moments, and our own scripts find the band edges among them.", "caveats": ["The authors of HISS fitted its three parameters partly to the band gaps of a small set of solids, and this crystal may have been among them."]}, "notes": ["The DFT code calculated the crystal as relaxed in r²SCAN+rVV10, with no atom moved, in HISS, which has exact exchange only at middle range, on PBE: at most 36%, where two electrons are 0.8 Å apart, and none where they meet or are far apart."], "values": {"band_gap_by_HISS_in_eV": 2.68, "excess_of_the_least_direct_gap_over_the_band_gap_by_HISS_in_eV": 0}, "structure": {"cell": {"a": 13.093, "b": 7.417, "c": 17.83}, "sites": [["K", "4a", 0.038, 0.2102, 0], ["K", "4a", 0.0853, 0.1824, 0.2973], ["K", "4a", 0.2121, 0.8024, 0.1504], ["K", "4a", 0.226, 0.6494, 0.8983], ["Nb", "4a", 0.0635, 0.259, 0.7453], ["Nb", "4a", 0.1211, 0.2046, 0.5562], ["S", "4a", 0.0192, 0.4737, 0.6432], ["S", "4a", 0.0221, 0.0237, 0.6498], ["S", "4a", 0.0478, 0.7609, 1.0016], ["S", "4a", 0.0608, 0.4025, 0.4502], ["S", "4a", 0.0836, 0.7463, 0.309], ["S", "4a", 0.1023, 0.5817, 0.7313], ["S", "4a", 0.1636, 0.0113, 0.8003], ["S", "4a", 0.184, 0.2559, 0.8538], ["S", "4a", 0.1904, 0.9745, 0.493], ["S", "4a", 0.2355, 0.415, 0.0725], ["S", "4a", 0.2473, 0.2347, 0.6604]], "relaxed_in": "r²SCAN+rVV10", "starting_structure": "a measured one from the Crystallography Open Database"}, "notes_on_the_results": {"notes": ["Band gap (HISS): 2.68 eV, direct, at the zone-boundary point k = (0, 0.5, 0). The conduction bands are as low at a point near k = (0.22, 0.5, 0), to within 0.01 eV. r²SCAN+rVV10's own gap is 1.62 eV, and direct. Here k is in the reciprocal axes of the conventional cell."]}, "run_times": {"this_calculation": ["HISS single point with band energies (68 atoms, 4 k-points, bands at 7 k-points): 2.3 h on 32 vCPUs (Intel Xeon)."]}}